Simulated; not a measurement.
{"defect": "a dangling bond on Si, backed by two Si and one O", "passivant": "OH", "place": "0.6 Å into the Si from interface 2, the lower (001) face of Si under HfO₂", "stack": "HfO₂ on Si(001)", "series": ["one dangling bond's passivants (at H122, a dangling bond on Si, backed by two Si and one O) in a stack of HfO₂ on Si(001), by the passivant", "OH on the dangling bonds in a stack of HfO₂ on Si(001)"], "model": "The clean cell has 237 atoms and is 10.9 × 10.9 Å in the plane. It repeats 17 Å of Si and 14 Å of amorphous HfO₂, with no vacuum. The cell is a periodic stack of 17 Å of Si(001), at its own r²SCAN lattice in the plane, and 14 Å of amorphous HfO₂, of about 10.0 g/cm³. The channel's two faces have 24 Si–O and 4 Si–H bonds, and 2 Si–Si between their own atoms. The film has just enough oxygen to close every shell. The learned potentials NEP89 and PET-MAD melted the film and cooled it over about 160 ps, with restraints that kept the faces' chosen bonds, the layers and a small dipole, and kept it from crystallising. It was chosen from several such quenches for a clean gap and a weak field in the channel, in r²SCAN. r²SCAN made and undid 24 defects in it, to let it settle, and relaxed its atoms and its period. A real interface has many local structures, and this is only one model.", "method": "Plane-wave PAW DFT in our DFT code, with waves that fade out about a cutoff of 510 eV and end at 561, the one k-point (¼, ¼, ¼) and 0.01 eV of Gaussian smearing. The meta-GGA r²SCAN and the screened hybrid HSE06 each relaxed all the atoms, at a fixed lattice. The learned potential PET-MAD, which knows no charge, relaxed 11 starts of the bare defect and 50 with the passivant, and proposed their forms. Rough neutral single points, and then the relaxed states' orbitals, suggested which charges could be stable with the Fermi level between about -1.6 and 2.7 eV on HSE06's scale below. No charge past ±4 was tried, nor past ±2 in a cell that differs from the clean one only by an O atom or an added H. r²SCAN relaxed the likeliest forms, and any that were built by rule, with the charge +1, 0 or −1 when bare and 0 with the passivant. In each charge that the passivated one held, it also relaxed any new form among the lowest two that another learned potential found from those forms and 32 or more distortions. For the passivated defect that search had two rounds, whose starts and forms are counted together, repeats included. The second had more and other distortions, and handed up to twice as many forms to r²SCAN. HSE06 relaxed the lowest of them, and further starts. Each charge's lowest state was then solved again with a free spin and a search for lower electronic states. A charge counts only if it stays at the defect, and its periodic images are removed by this study's own solution of Komsa and Pasquarello's model for layered dielectrics. The single points are only of the charges that HSE06 holds. So small a cell can't show a shallow level. A layer's band edges are calculated apart, in the same functional on a k-mesh, and lined up by the potential at its inner atoms. They are the bulk material's, and lack a thin layer's confinement, though a monolayer's are those of the lone sheet. A crystal's have r²SCAN's shift from spin–orbit coupling, which nothing else has, and a glass's lie in the tails of its bands. No energy has vibrations or temperature.", "known_errors": "Against 10 measured activation energies of H₂'s reaction with dangling bonds and of the H's loss, with zero-point terms, HSE06 was 0.35 eV off on average (16% of their size). That missed our marks, but beat predicting no change between like cases. The others' mean misses were: HISS 0.36 eV (17%), r²SCAN 0.39 eV (18%). At the Si and Ge of a channel, its barriers counted from H₂ in the gas were on average 0.33 eV too low (21%), and its energies to free an H atom 0.48 eV too high (18%). Some of the measured barriers count from H₂ dissolved in the oxide, which could move that first error by 0.1 eV (6%) either way. Those are all in Si, SiGe, SiC or SiO₂, and no other material's, passivant's or step's energy was checked. r²SCAN's anharmonic X–H stretches were on average 2.6% from 12 measured ones, some of them on free surfaces. That failed our check, as it did no better between like cases than predicting no change. Against 10 measured levels of dangling bonds at Si and SiC under SiO₂, HSE06 was 0.58 eV off on average (28% of the gap). That failed our check, as it did no better between like cases than predicting no change. On Si its +1/0 levels were on average 0.31 eV too low (28%), and its 0/−1 levels 0.13 eV too high (12%). On SiC those of a C adatom over a second-layer C, which may not be the measured centre, were 2.01 eV too high (62%). Against 46 measured levels of main-group defects in bulk crystals, placed in the middle of such stacks' channels, HSE06 gave a value for 43, and was 0.13 eV off on average (7% of the gap). That missed our marks, but beat predicting no change between like cases. Against 24 measured levels of transition metals placed likewise, HSE06 was 0.18 eV off on average (13% of the gap). That passed our check. Against 9 measured levels in insulators, which are less surely assigned, HSE06 gave a value for 7, and was 0.54 eV off on average (8% of the insulator's calculated gap), mostly too low. That missed our marks, but beat predicting no change between like cases. Against 36 measured valence offsets at insulators, HSE06 was 0.73 eV off on average (36% of their size), mostly too low. That missed our marks, but beat predicting no change between like cases. HSE06's isotropic hyperfine couplings were a median of 22% from 9 measured ones. That missed our marks, but beat predicting no change between like cases. This stack's HSE06 barrier for holes from Si into amorphous HfO₂, as a mean over its interfaces, is 0.20 eV (8%) under the median of 6 laboratories' measurements, which span 0.6 eV. This stack's HSE06 barrier for electrons from the valence edge of Si into amorphous HfO₂, as a mean over its interfaces, is 0.07 eV (2%) under one laboratory's measurement. A 4×4 k-mesh moved r²SCAN's formation energies of seven defects by up to 0.03 eV (about 1%) in a stack on Si that is 12 Å wide, and a Si vacancy's by 0.18 eV (about 5%) in one of 11 Å. The search for forms had one round unless the method says two, and it can miss a lower one, above all in a glass. After one round, a harder search put some charge over 0.1 eV lower in r²SCAN in 18 of 70 random defects, by 0.55 eV on average (19% of those formation energies) and up to 1.3. After two, a third round did so in 8 of 50 others, by 0.47 eV on average (23% of those formation energies) and up to 1.0. A state with fewer than two unpaired electrons had our DFT code's light search for lower electronic states, and its standard one lowered none of 180 such states. In 139 defects, VASP's r²SCAN levels on the same structures differed by 0.02 eV on average (0.8% of the first layer's HSE06 gap). In 73 cases drawn at random, a wider search from another seed found a passivated form over 0.1 eV lower in r²SCAN for 21, by up to 3.44 eV (74% of its binding energy). In 69 cases, VASP's r²SCAN binding energy on the same structures differed by 0.03 eV on average (0.5%).", "notes": ["The stack was built round an H atom at this site, so a larger passivant may have less room than one that was there as the insulator grew.", "In each charge the search preferred forms in which the passivant stays as a cap on that atom. One with other bonds can be lower.", "With the passivant: No other charge was run, as no form had an orbital at the defect that could take one in that range. This cell can't show a shallow level.", "With the passivant: The defect may have further levels in its own layer's wider gap, since a charge whose orbital lies in the bands of Si can't be kept on it here."], "conventions": "Edges, levels and orbitals count from each functional's own valence edge of Si, where that layer comes nearest to the bare defect. A built-in field makes that edge vary with depth, which moves any energy that changes the charge. A binding energy is what it takes to remove the passivant, and a reaction energy is negative where passivation gives energy off. An energy at an edge or at mid-gap has the Fermi level there in Si, and each defect in its lowest held charge. Atoms keep their numbers in the clean stack, added ones follow those, and z runs across the layers. Each near atom is at its periodic image nearest the defect, so a bond may cross the cell's edge. An IAO charge is an atom's charge in our DFT code's intrinsic atomic orbitals.", "band_edges_eV": {"HSE06": {"Si": {"valence": 0.0, "conduction": 1.13}, "amorphous HfO₂": {"valence": -2.86, "conduction": 2.69}}, "HISS": {"Si": {"valence": 0.0, "conduction": 1.41}, "amorphous HfO₂": {"valence": -3.22, "conduction": 3.13}}, "TASK": {"Si": {"valence": 0.0, "conduction": 1.0}, "amorphous HfO₂": {"valence": -2.6, "conduction": 2.71}}, "r²SCAN": {"Si": {"valence": 0.0, "conduction": 0.76}, "amorphous HfO₂": {"valence": -2.34, "conduction": 2.11}}, "G₀W₀ from HSE06, in the bulk crystal, on HSE06's scale, with no like correction to the defect's levels": {"known_error": "G₀W₀'s edges aren't shown to be better than the hybrids'. It has no vertex terms or vibrations, its gap of Si is 1.41 eV, or 26% over the 1.12 measured at room temperature, and a start from r²SCAN made seven crystals' gaps 6 to 15% narrower.", "Si": {"valence": -0.55, "conduction": 0.86}}}, "binding_energy_eV": {"against a free OH radical": {"with both in charge 0": {"HSE06": 5.22, "HISS": 5.34, "r²SCAN": 5.33}, "at the valence edge": {"HSE06": 4.9, "HISS": 4.88, "r²SCAN": 5.33}, "at mid-gap": {"HSE06": 5.22, "HISS": 5.34, "r²SCAN": 5.33}, "at the conduction edge": {"HSE06": 5.09, "HISS": 5.27, "r²SCAN": 5.32}}}, "reaction_energy_at_mid-gap_eV": {"exchanging atoms with O₂ molecules and H₂ molecules": {"HSE06": -4.83, "HISS": -5.11, "r²SCAN": -4.88}, "from H₂O, giving off 1/2 H₂": {"HSE06": -2.22, "HISS": -2.35, "r²SCAN": -2.4}}, "effect on the gap of Si": {"bare, it has a deep level in the gap; with the passivant, it is neutral across the gap": ["HSE06", "HISS", "r²SCAN"]}, "lowest_held_charges_as_the_Fermi_level_rises_through_that_gap": {"bare": {"HSE06": ["+1", "0", "−1"], "HISS": ["+1", "0", "−1"], "TASK": ["0", "−1"], "r²SCAN": ["+1", "0", "−1"]}, "passivated": {"HSE06": ["0"], "HISS": ["0"], "r²SCAN": ["0"]}}, "charge_transition_levels_eV": {"bare": {"+1/0": {"HSE06": 0.32, "HISS": 0.46, "TASK": -0.09, "r²SCAN": 0.01}, "0/−1": {"HSE06": 1.0, "HISS": 1.34, "TASK": 0.87, "r²SCAN": 0.75}}, "passivated": "No deep level was found."}, "agreement_of_the_functionals": {"spread_of_the_binding_energy_at_mid-gap": "0.12 eV, or 2% of HSE06's binding energy", "all_give_the_reaction_with_the_elements_one_sign": true, "all_give_one_effect_on_the_gap": true}, "bare_at_mid-gap_in_HSE06": [{"charge": "0", "net_spin_moment_mu_B": 1, "atoms": [{"atom": "Si4", "bonds_angstrom": {"O117": 1.636, "Si11": 2.323, "Si12": 2.33}, "bond_angles_degrees": [101.0, 104.2, 115.9], "iao_charge": 0.52, "iao_charge_in_the_clean_stack": 0.69}], "largest_move_of_a_host_atom_angstrom": {"within 5 Å": 0.06, "beyond": 0.01}, "hirshfeld_spins": {"Si4": 0.55}, "hyperfine_couplings_MHz": [{"atom": "Si4", "isotope": "Si-29", "isotropic": -408.9, "principal_values": [-537.4, -345.9, -343.3]}, {"atom": "Si12", "isotope": "Si-29", "isotropic": -38.5, "principal_values": [-53.7, -31.8, -29.9]}, {"atom": "Si11", "isotope": "Si-29", "isotropic": -38.4, "principal_values": [-53.7, -31.7, -29.9]}, {"atom": "O117", "isotope": "O-17", "isotropic": -21.1, "principal_values": [-36.6, -13.8, -13.1]}], "localised_orbitals": [{"eV": -0.18, "spin": "up", "filling": 1.0, "share_on_the_near_atoms": 0.75, "largest_shares": {"Si4": 0.38, "Si11": 0.08, "Si12": 0.07}}, {"eV": 1.48, "spin": "down", "filling": 0.0, "share_on_the_near_atoms": 0.54, "largest_shares": {"Si4": 0.26, "Si12": 0.06, "Si11": 0.05}}], "included_correction_for_periodic_images_eV": 0.0}], "passivated_in_HSE06": [{"charge": "0", "net_spin_moment_mu_B": 0, "atoms": [{"atom": "O238", "bonds_angstrom": {"H239": 0.98, "Si4": 1.644}, "bond_angles_degrees": [114.7], "iao_charge": -0.83}, {"atom": "H239", "bonds_angstrom": {"O238": 0.98}, "iao_charge": 0.38}, {"atom": "Si4", "bonds_angstrom": {"O117": 1.634, "O238": 1.644, "Si11": 2.33, "Si12": 2.33}, "bond_angles_degrees": [101.8, 104.0, 110.4, 112.2, 112.2, 115.7], "iao_charge": 1.06, "iao_charge_in_the_clean_stack": 0.69}, {"atom": "O123", "bonds_angstrom": {"Si5": 1.639, "Hf169": 2.068}, "bond_angles_degrees": [136.3], "iao_charge": -0.87, "iao_charge_in_the_clean_stack": -0.88}, {"atom": "Hf211", "bonds_angstrom": {"O184": 1.993, "O181": 2.023, "O175": 2.034, "O131": 2.047, "O202": 2.078}, "iao_charge": 1.55, "iao_charge_in_the_clean_stack": 1.56}], "new_bonds_angstrom": {"Si4–O238": 1.64, "O238–H239": 0.98}, "broken_bonds_angstrom": {"O123–Hf211": 2.94}, "largest_move_of_a_host_atom_angstrom": {"within 5 Å": 0.31, "beyond": 0.15}, "included_correction_for_periodic_images_eV": -0.01, "near_atoms_angstrom": {"O238": [0.03, -0.43, -0.27], "H239": [0.71, 0.12, -0.71], "Si4": [-0.74, 0.31, 0.98], "O117": [-1.82, 1.43, 0.48], "O181": [1.53, 1.16, -1.91], "Si12": [0.76, 1.6, 2.21], "O202": [-1.24, 1.01, -2.44], "Si11": [-2.02, -1.19, 2.23], "Hf179": [-0.59, -0.84, -3.21], "O134": [-1.72, -2.13, -2.18], "O197": [0.77, -2.2, -2.67], "Hf211": [0.21, 2.48, -2.68], "O125": [2.56, -2.61, -0.53], "Si5": [2.27, 2.84, 0.84], "O116": [3.33, 1.66, 0.33], "Si1": [-3.02, 2.52, 0.71], "O123": [1.81, 3.64, -0.52], "Hf153": [3.51, 1.08, -2.13], "O204": [3.17, -0.67, -3.18], "Si18": [-0.64, 2.97, 3.5], "O175": [-1.44, 3.67, -2.81], "Si19": [-3.42, 0.19, 3.5], "O184": [0.19, 2.05, -4.63], "O131": [1.63, 3.77, -3.4], "Hf169": [2.77, 4.62, -2.06]}}], "hydrogen's_vibrations_in_r²SCAN": {"charge": "0", "stretches_with_only_that_bond's_atoms_moving_per_cm": [{"bond": "O238–H239", "length_angstrom": 0.982, "with_H": {"harmonic": 3367, "anharmonic_fundamental": 3065}, "with_D": {"harmonic": 2451, "anharmonic_fundamental": 2293}}]}, "higher_forms_with_the_passivant": {"charge 0": {"HSE06": [{"eV_higher": 0.16, "net_spin_moment_mu_B": 0, "new_bonds_angstrom": {"Si4–O238": 1.64, "Hf179–O181": 2.62, "O238–H239": 0.98}}], "r²SCAN": [{"eV_higher": 0.15, "net_spin_moment_mu_B": 0, "new_bonds_angstrom": {"Si4–O238": 1.65, "Hf179–O181": 2.6, "O238–H239": 0.99}}]}}, "run_times": ["r²SCAN relaxation in our DFT code, 11 runs (236 to 238 atoms): 120 to 391 s each on 16 vCPUs (AMD EPYC, AMD EPYC 9755, Intel Xeon).", "search of the defect's forms with the learned potential PET-MAD, 3 runs (236 to 238 atoms): 156 to 561 s each on 16 vCPUs (AMD EPYC, Intel Xeon).", "r²SCAN single point with a search for lower states in our DFT code, 5 runs (236 to 238 atoms): 227 to 623 s each on 16 vCPUs (AMD EPYC, Intel Xeon).", "r²SCAN rough single points on the proposed forms in our DFT code, 3 runs (236 to 238 atoms): 83 to 261 s each on 16 vCPUs (AMD EPYC, Intel Xeon).", "HSE06 relaxation in our DFT code, 3 runs (237 to 238 atoms): 712 to 2,103 s each on 16 vCPUs (AMD EPYC, AMD EPYC 9755, Intel Xeon 6975P-C).", "HSE06 single point with a search for lower states in our DFT code, 5 runs (236 to 238 atoms): 1,135 to 2,520 s each on 32 vCPUs (AMD EPYC, AMD EPYC 9755).", "HSE06 relaxation in our DFT code, 3 runs (236 atoms): 22 to 42 s each on one H200.", "HISS single point with a search for lower states in our DFT code, 2 runs (236 atoms): 89 to 90 s each on one H200.", "HISS single point with a search for lower states in our DFT code, 2 runs (237 to 238 atoms): 1,365 to 5,762 s each on 32 vCPUs (AMD EPYC, Intel Xeon).", "HISS single point with a search for lower states in our DFT code (236 atoms): 85 s on one H100.", "TASK single point with a search for lower states in our DFT code, 4 runs (236 to 237 atoms): 240 to 527 s each on 16 vCPUs (AMD EPYC).", "relaxations with a learned potential, and not DFT, 2 runs (238 atoms): 7 to 13 s each on one shared H100.", "r²SCAN displacements of hydrogen in our DFT code (238 atoms): 941 s on 16 vCPUs (Intel Xeon)."]}